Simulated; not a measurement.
{"material": "amorphous Zn₇₀Sn₃₀ oxide", "nominal_atomic_percent": {"O": 56.52, "Sn": 13.04, "Zn": 30.43}, "how_its_cells_were_made": "The learned potential PET-MAD-S 1.6 cooled 6 melts of about 100 atoms (starting temperature 3100 to 3500 K) at 68 to 670 K/ps, with its pressure corrected to DFT's, to 45% of their starting temperature, and then to 300 K in a few ps. VASP, in r²SCAN+rVV10 without spin, then relaxed each glass's atoms and volume at 0 K. Springs kept the hot anions from pairing. So fast a quench leaves more disorder than a real glass has, and the composition may really crystallise or unmix.", "cell": "Number 5 of 6. One cell's values scatter about the glass's.", "atoms_in_the_cell": {"O": 57, "Sn": 13, "Zn": 31}, "structure": {"method": "A learned potential's quench, last relaxed in r²SCAN+rVV10 by our DFT code.", "cubic_cell_side_angstrom": 10.707, "positions_angstrom": {"O": [[7.37, 0.61, 5.76], [5.99, 9.08, 3.76], [2.7, 4.62, 4.42], [0.24, 7.42, 0.01], [2.28, 4.35, 7.17], [2.53, 3.17, 2.06], [3.0, 9.36, 9.07], [2.53, 8.7, 1.49], [8.11, 7.7, 1.41], [4.85, 3.79, 2.61], [6.6, 8.5, 6.7], [5.42, 3.92, 10.0], [8.73, 5.1, 10.66], [6.04, 2.66, 7.11], [1.69, 6.94, 3.67], [9.03, 8.94, 4.62], [8.07, 10.28, 0.19], [5.6, 4.83, 5.02], [7.93, 6.19, 6.85], [8.1, 1.84, 8.74], [6.27, 1.67, 0.45], [2.81, 1.92, 4.86], [10.47, 9.12, 2.13], [1.86, 1.13, 0.28], [5.94, 10.57, 8.88], [0.71, 3.82, 10.26], [1.75, 0.8, 7.6], [7.87, 6.36, 3.81], [8.09, 3.4, 5.44], [7.83, 3.61, 2.45], [6.42, 5.66, 1.58], [7.77, 4.28, 8.51], [2.18, 5.86, 1.16], [9.62, 2.2, 0.38], [0.72, 0.96, 2.7], [8.47, 0.69, 2.98], [5.62, 1.7, 4.04], [8.71, 8.15, 9.15], [4.35, 6.84, 3.01], [3.58, 0.06, 2.92], [10.34, 5.82, 8.6], [4.28, 10.35, 6.1], [3.49, 7.31, 6.07], [3.06, 6.59, 9.39], [9.43, 10.62, 7.25], [0.03, 5.97, 5.58], [10.26, 6.06, 2.41], [4.01, 1.78, 8.68], [6.34, 6.93, 9.43], [10.19, 3.05, 7.6], [10.09, 1.45, 5.03], [5.07, 5.29, 7.44], [5.14, 8.84, 0.73], [10.58, 9.91, 9.75], [0.06, 3.47, 3.09], [1.07, 9.77, 4.87], [1.0, 8.33, 7.18]], "Sn": [[9.44, 8.83, 0.35], [5.93, 2.17, 9.11], [8.8, 1.82, 6.64], [10.17, 10.41, 3.73], [3.85, 2.05, 3.13], [0.79, 2.56, 1.2], [3.3, 5.17, 2.61], [8.25, 6.2, 8.9], [6.81, 4.52, 6.7], [3.69, 5.27, 6.03], [8.44, 5.56, 1.9], [1.01, 7.41, 1.89], [9.49, 3.49, 9.49]], "Zn": [[5.99, 6.16, 3.57], [4.73, 5.56, 9.31], [6.81, 0.14, 3.89], [2.81, 7.84, 7.85], [1.59, 0.11, 9.42], [5.08, 8.59, 5.61], [8.97, 0.16, 9.18], [2.0, 10.53, 1.67], [8.1, 1.34, 1.16], [0.58, 10.25, 6.8], [8.08, 9.55, 6.28], [1.36, 5.63, 10.02], [4.34, 8.83, 2.57], [1.29, 7.7, 5.36], [6.27, 7.31, 0.64], [7.75, 8.3, 3.27], [2.52, 2.53, 7.7], [2.79, 10.64, 4.92], [6.51, 3.43, 3.92], [0.34, 4.8, 7.07], [4.02, 10.65, 8.08], [6.51, 8.71, 8.57], [9.07, 2.65, 3.66], [0.0, 7.9, 8.71], [0.55, 5.2, 3.9], [3.43, 8.2, 10.54], [6.04, 10.4, 0.14], [1.05, 2.3, 4.33], [9.0, 6.68, 5.35], [6.08, 3.74, 1.04], [5.49, 1.17, 6.03]]}}, "density": {"method": "The volume that VASP's r²SCAN+rVV10 gave after the learned potential's quench.", "known_error": "It was 4% from the measured density (root mean square) in 45 oxide glasses and dense films.", "g_per_cm3": 6.06}, "thermal_conductivity": {"method": "Calculated by the harmonic theory of Allen and Feldman, in r²SCAN+rVV10 without spin, by our plane-wave PAW DFT code. That relaxed the cell's atoms again at its volume, to 0.003 eV/Å, and found its force constants by perturbation theory, at 500 eV and Γ. They were interpolated to 4×4×4 wavevectors, with the long-ranged forces of the Born charges. A mode's diffusivity sums its couplings to the others by the heat flux, and we gave that sum's delta function a Gaussian's standard deviation of 0.97 meV, which is four spacings of the lower half of the modes. The modes have Bose–Einstein statistics, and the structure is frozen at every temperature. Anharmonicity, the long free paths of sound waves, any electrons' heat and a film's interfaces are left out.", "known_error": "It usually reads low, and it failed its check on films. For about 55 bulk oxide glasses at room temperature, it gave a median 0.8 of the measured value, and 0.65 to 1.1 for eight in ten. About a quarter of those were measured as diffusivities, which we multiplied by our own heat capacities. For 19 oxide and nitride films the median was 0.8 too, but that range was 0.5 to 1.6, and it predicted the changes between one laboratory's films no better than assuming none. In–Zn and In–Ga–Zn oxides read 0.45 to 0.75, and no oxide of Hf or Zr could be checked. Other temperatures are nearly unchecked, and the cold values can be much lower still, as Si₃N₄'s was at 100 K.", "at_300_k_w_per_m_k": 0.791, "along_x_y_and_z_at_300_k_w_per_m_k": [0.776, 0.841, 0.756], "by_temperature_w_per_m_k": {"100 K": 0.46, "150 K": 0.594, "200 K": 0.685, "250 K": 0.748, "300 K": 0.791, "400 K": 0.843, "500 K": 0.871, "600 K": 0.888}}, "dielectric_response": {"method": "Perturbation theory in r²SCAN+rVV10 by our DFT code, on a shifted 2×2×2 mesh, with the ions' part from the harmonic modes at Γ. One soft mode can dominate that part in a cell.", "known_error": "These weren't themselves checked against measurements. In 356 oxide cells both constants were a median 2% above those of a method in VASP, whose static constant erred by about 25% against measured oxides. That one was 1.6 to 1.8 times too high for five of nine films with much La or Zr, and only 0.4 to 0.6 of the four highest measured constants, those of Nb₂O₅, SrTa₂O₆, LaLuO₃ and a bismuth borate.", "electronic_dielectric_constant": 4.39, "static_dielectric_constant": 24.6, "mean_born_charges_e": {"O": -2.07, "Sn": 3.99, "Zn": 2.13}}, "notes_on_the_results": {"remarks": ["1 of the 6 melts showed Bragg peaks at first, and ended amorphous only when cooled again, faster."]}, "run_times": ["r²SCAN+rVV10 relaxation, perturbation theory with a field and Allen–Feldman sums in our DFT code (101 atoms): 657 s on 16 vCPUs (AMD EPYC)."]}